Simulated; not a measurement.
{"formula": "CaAgAuAl2", "space_group": "Imm2", "property": "Bader charges", "method": {"name": "r²SCAN, with Bader's analysis of the density", "program": "our DFT code", "known_error": "In our tests on over 100 crystals, our DFT code's and VASP's mean charges of an element differed by 0.01 e in the median, and by about 0.3 e at most, in perchlorates, where our DFT code's match a calculation with all the electrons."}, "notes": ["Sites are numbered by element in the order of the structure's list, and are given only where an element's atoms differ by 0.05 e or more.", "A Bader charge is not an oxidation state: in a salt it's usually smaller, and in an alloy it also counts how the atoms share the space.", "Our own script averages the atoms' charges, and gives any maximum of the density on a bond between two like atoms of a non-metal or metalloid to those atoms.", "Electrons between the atoms, as in an electride, count as an atom's unless the density has a maximum there.", "The values leave out spin–orbit coupling."], "values": {"mean_charges_e": {"Ca": 1.43, "Ag": -0.98, "Au": -2.03, "Al": 0.79}, "charges_of_unlike_sites_e": {"Al1": 0.75, "Al2": 0.82}, "mean_basin_volumes_Å3": {"Ca": 14.3, "Ag": 25.0, "Au": 32.8, "Al": 15.2}}, "structure": {"cell": {"a": 4.036, "b": 4.329, "c": 11.739}, "sites": [["Ca", "2a", 0, 0, 0], ["Ag", "2b", 0, 0.5, 0.2498], ["Au", "2a", 0, 0, 0.4046], ["Al", "2a", 0, 0, 0.6168], ["Al", "2b", 0, 0.5, 0.7585]], "relaxed_in": "r²SCAN", "starting_structure": "a calculated one from the Alexandria database"}, "ground_state": {"method": "r²SCAN", "program": "our DFT code", "energy_above_hull_meV_per_atom": 99, "magnetic_order": "none"}, "run_times": {"this_property": ["Our DFT code, r²SCAN single point with Bader charges (5 atoms, 864 k-points): 30 s on 4 vCPUs (AMD EPYC)."]}}